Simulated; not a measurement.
{"material": "amorphous Nb₁O₁.₅₂N₀.₆₅ on 4H-SiC", "family": "amorphous insulators on GaN and silicon carbide", "design": {"channel": "4H-SiC", "host": "Nb", "guest": null, "share": 0.1, "nitrogen": 0.3}, "what": "one cell of amorphous Nb₁O₁.₅₂N₀.₆₅", "formula": "Nb32N20O50", "method": "Quenched from the melt with the learned potential PET-MAD, which also gave the vibrations, and relaxed with its cell in r²SCAN (our DFT code). The gap with vibrations is from one snapshot, so its difference from the gap at rest is noisy. A gap is at Γ. It passes over one filled level for every 20 anions, and up to as many empty ones that are spread over fewer than ten atoms. Our DFT code is version 0.2.0, and VASP is version 6.6.1, in our patched build r10. PET-MAD gives forces in two ways, as the gradient of its energy and by a quicker direct prediction, which needn't agree with it. This cell was quenched with the gradient, and the glasses in the method's own check against measurements with the direct forces. The optical permittivity is from r²SCAN in VASP.", "check_against_measurements": {"summary": "Barriers for holes were compared with 18 photoemission values from three groups, mostly of simple oxides on GaN. A change of insulator within one group's values was 0.63 eV off, against 1.03 eV for predicting no change, but among the metal oxides alone it was hardly better than predicting no change. Barriers for electrons failed the same check (1.6 eV off, no better than no change), and oxynitrides, the interface's own dipole and the other properties are unchecked.", "properties": {"barrier for holes": {"bar": "missed, with an error in a change of 0.63 eV, where 0.5 was allowed and predicting no change gives 1.03", "least_change_taken_as_resolved": "0.65 eV"}}, "failed": {"barrier for electrons": "an error in a change of 1.63 eV, against a bar of 0.50 and 1.60 for predicting no change"}}, "known_limit": "Against 12 measured cases on GaN and SiC, ten of this method's conduction edges were within about 0.8 eV, as often high as low. MgO's was about 3 eV too low, and that of an oxide of Al and Ti 1.5 eV too high. So a change in the barrier for electrons between insulators was no better than predicting none.", "caveats": ["By our own rule, a cell is partly crystallised if its cations' strongest Bragg peak is over half a perfect crystal's. Glassy ones have 0.15 to 0.4 of it, and some lie between.", "The hybrid's gaps of these glasses can miss those of real films by about 2 eV either way. Silica's is 9.9 eV against a measured 8.9 (Afanas'ev and Stesmans, 2000), and MgO's barriers on GaN are 2.3 eV for holes and 0.1 for electrons, against a measured 1.2 and 2.8 (Supardan and colleagues, 2019)."], "quench_ps": 13.8, "partly_crystallised": false, "density_g_cm3": 4.513, "optical_permittivity_zz": 5.967, "gap_ev": {"r2scan": 2.585, "hse06": 3.371, "dielectric_dependent_pbe0": 3.492, "dielectric_dependent_pbe0_with_vibrations": 3.063}, "cations": {"Nb": {"anions_around": 5.469, "median_bond_angstrom": 1.981}}, "largest_force_left_ev_angstrom": 0.027, "structure_from_learned_potential": {"lattice_angstrom": [[11.572, 0.0, 0.0], [0.0, 11.572, 0.0], [0.0, 0.0, 11.572]], "sites_fractional": [["O", 0.6427, 0.479, 0.0809], ["N", 0.1464, 0.6237, 0.1147], ["O", 0.9739, 0.2203, 0.7615], ["O", 0.9897, 0.9668, 0.2494], ["Nb", 0.4086, 0.7424, 0.4205], ["Nb", 0.9635, 0.0213, 0.0853], ["N", 0.7873, 0.8381, 0.3108], ["Nb", 0.3328, 0.0235, 0.8687], ["O", 0.9825, 0.0969, 0.458], ["N", 0.2235, 0.9995, 0.4568], ["Nb", 0.0588, 0.4512, 0.491], ["O", 0.3954, 0.8675, 0.334], ["Nb", 0.6203, 0.2868, 0.6718], ["O", 0.5177, 0.4226, 0.8912], ["N", 0.6292, 0.8597, 0.9929], ["Nb", 0.4933, 0.1222, 0.1359], ["Nb", 0.6746, 0.8868, 0.152], ["Nb", 0.8111, 0.5219, 0.1166], ["N", 0.8063, 0.7698, 0.8006], ["Nb", 0.4985, 0.9297, 0.6116], ["O", 0.7245, 0.2734, 0.3592], ["O", 0.842, 0.5271, 0.7571], ["O", 0.5871, 0.7534, 0.2014], ["Nb", 0.1047, 0.8982, 0.8305], ["O", 0.9754, 0.9284, 0.7207], ["O", 0.0233, 0.5089, 0.9186], ["O", 0.8243, 0.9375, 0.0995], ["O", 0.4994, 0.1939, 0.3166], ["N", 0.5907, 0.2296, 0.0563], ["N", 0.1329, 0.3612, 0.1211], ["O", 0.5072, 0.4323, 0.2522], ["N", 0.0542, 0.7219, 0.8624], ["N", 0.6057, 0.0244, 0.2161], ["Nb", 0.1781, 0.8446, 0.5185], ["N", 0.8225, 0.3802, 0.0119], ["O", 0.1641, 0.8266, 0.6706], ["O", 0.2829, 0.1873, 0.9232], ["N", 0.8043, 0.8709, 0.5368], ["O", 0.2683, 0.8793, 0.8942], ["N", 0.9466, 0.4617, 0.1842], ["Nb", 0.1438, 0.6079, 0.9515], ["Nb", 0.1425, 0.1634, 0.4703], ["Nb", 0.9069, 0.9373, 0.3806], ["Nb", 0.5553, 0.5878, 0.1885], ["N", 0.0318, 0.937, 0.9695], ["O", 0.7191, 0.5835, 0.2411], ["O", 0.7942, 0.0722, 0.376], ["Nb", 0.7248, 0.7645, 0.4457], ["O", 0.9173, 0.2301, 0.2234], ["Nb", 0.2159, 0.2281, 0.0741], ["Nb", 0.1172, 0.5015, 0.2143], ["O", 0.1157, 0.1156, 0.1232], ["O", 0.027, 0.8488, 0.458], ["O", 0.63, 0.8857, 0.7074], ["O", 0.4135, 0.3879, 0.4803], ["O", 0.7856, 0.0437, 0.7843], ["N", 0.706, 0.2712, 0.8202], ["O", 0.2656, 0.4458, 0.2903], ["Nb", 0.1439, 0.2201, 0.7982], ["Nb", 0.3659, 0.0451, 0.3741], ["O", 0.4133, 0.5271, 0.7091], ["O", 0.3505, 0.0466, 0.2187], ["O", 0.2933, 0.2018, 0.3961], ["Nb", 0.906, 0.6372, 0.8586], ["N", 0.8919, 0.1546, 0.0037], ["O", 0.433, 0.044, 0.0025], ["O", 0.3727, 0.8371, 0.5756], ["O", 0.0817, 0.2669, 0.9456], ["Nb", 0.9609, 0.3128, 0.0812], ["O", 0.2481, 0.7116, 0.4478], ["O", 0.2069, 0.4434, 0.5576], ["O", 0.4576, 0.6235, 0.3292], ["O", 0.3564, 0.258, 0.1566], ["O", 0.1512, 0.207, 0.6184], ["O", 0.4297, 0.0164, 0.737], ["O", 0.7767, 0.617, 0.4914], ["Nb", 0.9011, 0.2357, 0.3872], ["O", 0.4685, 0.7368, 0.8222], ["N", 0.1781, 0.0548, 0.795], ["Nb", 0.3478, 0.4029, 0.6418], ["N", 0.0658, 0.2929, 0.3964], ["Nb", 0.4599, 0.5813, 0.8821], ["O", 0.0662, 0.5528, 0.3685], ["O", 0.8516, 0.6438, 0.0147], ["O", 0.6335, 0.6194, 0.8905], ["O", 0.4575, 0.2806, 0.6817], ["N", 0.5087, 0.027, 0.4812], ["Nb", 0.8444, 0.179, 0.8486], ["Nb", 0.6294, 0.7777, 0.858], ["Nb", 0.3906, 0.3532, 0.323], ["Nb", 0.8181, 0.4922, 0.5909], ["O", 0.664, 0.1758, 0.5578], ["Nb", 0.8193, 0.9007, 0.7041], ["O", 0.2446, 0.3449, 0.7609], ["O", 0.4654, 0.6041, 0.0524], ["N", 0.6675, 0.4252, 0.6165], ["O", 0.9879, 0.5498, 0.5951], ["O", 0.565, 0.7819, 0.4934], ["Nb", 0.6453, 0.3497, 0.9697], ["O", 0.2929, 0.5708, 0.8998], ["Nb", 0.6427, 0.1418, 0.3927], ["N", 0.8899, 0.3706, 0.5005]]}, "structure_after_r2scan": {"lattice_angstrom": [[11.588, 0.083, -0.232], [0.083, 11.757, -0.185], [-0.232, -0.185, 10.955]], "sites_fractional": [["O", 0.6588, 0.4781, 0.1013], ["N", 0.142, 0.618, 0.1231], ["O", 0.9866, 0.218, 0.7519], ["O", 0.9828, 0.9589, 0.243], ["Nb", 0.4236, 0.7737, 0.3748], ["Nb", 0.963, 0.0285, 0.0834], ["N", 0.7959, 0.8401, 0.2823], ["Nb", 0.334, 0.0132, 0.8682], ["O", 0.9916, 0.1038, 0.4564], ["N", 0.2333, 0.0133, 0.4478], ["Nb", 0.0356, 0.4652, 0.5232], ["O", 0.3837, 0.8978, 0.2799], ["Nb", 0.6019, 0.2743, 0.6772], ["O", 0.5285, 0.4204, 0.8966], ["N", 0.6381, 0.8236, 0.005], ["Nb", 0.4943, 0.1393, 0.1224], ["Nb", 0.6827, 0.9004, 0.1544], ["Nb", 0.8256, 0.5312, 0.1128], ["N", 0.8111, 0.7468, 0.7833], ["Nb", 0.5063, 0.9265, 0.6009], ["O", 0.7098, 0.2656, 0.3761], ["O", 0.8103, 0.4978, 0.7716], ["O", 0.5801, 0.7653, 0.2578], ["Nb", 0.109, 0.878, 0.8247], ["O", 0.981, 0.9054, 0.7074], ["O", 0.0418, 0.5023, 0.8886], ["O", 0.8039, 0.9746, 0.0881], ["O", 0.4834, 0.1961, 0.3222], ["N", 0.6035, 0.2398, 0.0691], ["N", 0.1345, 0.3599, 0.1459], ["O", 0.5214, 0.4413, 0.2789], ["N", 0.0688, 0.7199, 0.8605], ["N", 0.597, 0.0359, 0.2211], ["Nb", 0.1939, 0.8573, 0.5011], ["N", 0.8342, 0.3869, 0.013], ["O", 0.1897, 0.8292, 0.6627], ["O", 0.2822, 0.1669, 0.9484], ["N", 0.8029, 0.8525, 0.515], ["O", 0.2729, 0.878, 0.9081], ["N", 0.9508, 0.4682, 0.2005], ["Nb", 0.1526, 0.6038, 0.9516], ["Nb", 0.1443, 0.1792, 0.4636], ["Nb", 0.9038, 0.9362, 0.3846], ["Nb", 0.5615, 0.5876, 0.2024], ["N", 0.0329, 0.9487, 0.9607], ["O", 0.7301, 0.616, 0.2503], ["O", 0.794, 0.0719, 0.3905], ["Nb", 0.7143, 0.7449, 0.3999], ["O", 0.8988, 0.242, 0.2384], ["Nb", 0.2171, 0.2164, 0.1031], ["Nb", 0.1195, 0.5068, 0.2356], ["O", 0.0859, 0.1353, 0.1534], ["O", 0.0352, 0.8598, 0.4563], ["O", 0.6377, 0.8805, 0.7084], ["O", 0.386, 0.3548, 0.4951], ["O", 0.8025, 0.0324, 0.769], ["N", 0.7095, 0.2639, 0.8184], ["O", 0.2737, 0.4612, 0.3065], ["Nb", 0.1502, 0.2099, 0.807], ["Nb", 0.3595, 0.0526, 0.3477], ["O", 0.4086, 0.5067, 0.7122], ["O", 0.3265, 0.0826, 0.1729], ["O", 0.2619, 0.2079, 0.3492], ["Nb", 0.9216, 0.6126, 0.8182], ["N", 0.8924, 0.165, 0.998], ["O", 0.4679, 0.0465, 0.982], ["O", 0.3833, 0.832, 0.548], ["O", 0.0898, 0.254, 0.9638], ["Nb", 0.9673, 0.3112, 0.0974], ["O", 0.2553, 0.7466, 0.3934], ["O", 0.1816, 0.4503, 0.5976], ["O", 0.4374, 0.626, 0.3199], ["O", 0.368, 0.2891, 0.1512], ["O", 0.1995, 0.2204, 0.6178], ["O", 0.4258, 0.9998, 0.7274], ["O", 0.7472, 0.6146, 0.4954], ["Nb", 0.8864, 0.2377, 0.4051], ["O", 0.4788, 0.7261, 0.8052], ["N", 0.1848, 0.0496, 0.785], ["Nb", 0.3273, 0.3792, 0.6599], ["N", 0.0499, 0.3108, 0.4244], ["Nb", 0.4663, 0.5766, 0.8689], ["O", 0.0608, 0.5607, 0.3991], ["O", 0.8721, 0.6262, 0.9913], ["O", 0.6381, 0.6042, 0.8798], ["O", 0.4446, 0.2619, 0.7064], ["N", 0.501, 0.0255, 0.4665], ["Nb", 0.8514, 0.1717, 0.8321], ["Nb", 0.6423, 0.7591, 0.8504], ["Nb", 0.3947, 0.3597, 0.3223], ["Nb", 0.7723, 0.4854, 0.5991], ["O", 0.6521, 0.1562, 0.5733], ["Nb", 0.8227, 0.8805, 0.6887], ["O", 0.2482, 0.3412, 0.8027], ["O", 0.4839, 0.6099, 0.059], ["N", 0.6317, 0.4112, 0.6043], ["O", 0.9644, 0.5694, 0.6424], ["O", 0.5733, 0.7918, 0.4815], ["Nb", 0.6591, 0.3514, 0.9748], ["O", 0.3064, 0.5826, 0.9113], ["Nb", 0.6332, 0.13, 0.3902], ["N", 0.8721, 0.3781, 0.5205]]}, "run_times": ["r²SCAN and HSE06 on the channel's crystal in our DFT code (8 atoms): 8 s on 16 vCPUs (Intel Xeon).", "melt and quench of the insulator on the channel with PET-MAD, 10 runs (277 atoms): 1,302 to 1,869 s each on 16 vCPUs (AMD EPYC).", "r²SCAN relaxation of the stack in our DFT code, 10 runs (373 atoms): 352 to 1,340 s each on 16 vCPUs (AMD EPYC, Intel Xeon).", "melt, quench and vibrations of the glass with PET-MAD, on its energy's gradient, 6 runs (102 atoms): 2,019 to 2,619 s each on 4 vCPUs (Intel Xeon).", "r²SCAN relaxation of the glass in our DFT code, 6 runs (102 atoms): 209 to 854 s each on 16 vCPUs (AMD EPYC, Intel Xeon).", "levels of the glass in our DFT code, once with HSE06 and twice with dielectric-dependent PBE0, 6 runs (102 atoms): 302 to 811 s each on 16 vCPUs (AMD EPYC, Intel Xeon)."]}